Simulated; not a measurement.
{"material": "A free film of antipolar orthorhombic (Pbca) ZrO2 with (100) faces, 6 layers of cations thick, at its crystal's own lattice, with 1 × (O replaced by 2 F) on each face of the cell", "series": ["A free film of antipolar orthorhombic (Pbca) ZrO2 with (100) faces, 6 layers of cations thick, at its crystal's own lattice, with both faces ended alike. What changes is the ending.", "A free film of ZrO2 with faces that come from the fluorite cube's {100}, 6 layers of cations thick, at its crystal's own lattice, with 1 × (O replaced by 2 F) on each face of the cell. What changes is the phase and its face.", "A free film of a compound in the phase antipolar orthorhombic (Pbca) with (100) faces, 6 layers of cations thick, at its crystal's own lattice, with 1 × (O replaced by 2 F) on each face of the cell. What changes is the compound.", "A free film of antipolar orthorhombic (Pbca) ZrO2 with (100) faces, 6 layers of cations thick, at its crystal's own lattice, with n × (O replaced by 2 F) on each face of the cell. What changes is the number n."], "method": "Plane-wave PAW DFT in VASP 6.6.1, with static nuclei and a 600 eV cutoff, on a neutral periodic film of Zr12O22F4 with 14 Å of vacuum and a dipole correction. It was cut from the crystal's r²SCAN+rVV10 structure (indexed on a cell of 10.068, 5.263 and 5.085 Å at 90.0°, 90.0° and 90.0°), with a face of 5.085 × 5.263 Å at 90.0°. Energies are on a 2×2 k-mesh that is shifted off Γ. Levels are on a 2×2 one with Γ, which can miss a band's edge, and so are HSE06's energies, as differences from r²SCAN+rVV10's. One-shot HSE06 is HSE06's energy and levels on r²SCAN+rVV10's orbitals, without self-consistency. There is no vibrational energy, substrate or electrode. The learned potential PET-MAD, with an electrostatic term of ours, relaxed 429 arrangements of a face on 1 cut of the crystal, with the inside held, and then 48 whole films. With its steps, r²SCAN+rVV10 relaxed 3 structures, and this is the lowest that keeps the phase. The others ended +0.03 and +0.07 eV from it. No larger cell was searched, and no other phase unless the film fell into it. Every atom was free, with no symmetry. The other functionals' values are single points on that structure and on its crystal's. By our own marks, a film keeps its phase if at most a twentieth of its middle layers' bonds break, as few are new, and as vectors they lie within 0.35 Å of the crystal's on average. A bond that moves by over 1.2 Å counts as broken.", "known_errors": ["We have no measured energy for this sort of ending.", "The crystals' ionisation energies in HSE06, one-shot or self-consistent, against 9 from photoemission on oxides and GaN: 7% off on average (our mark is 10%), and 3 are too large in size; the changes between them are 71% off (mark 50%), and 24 of 27 go the right way. This missed our marks.", "A search with twice the effort, from another seed, found a lower form, by over 0.02 J/m², in 3 of 34 films with an ending or moved ions that keep their phase. The largest gain was 0.09 J/m², or 8% of their mean surface energy.", "The records give the forms so found, but a film with no such start may have missed as much.", "In PBEsol, Quantum ESPRESSO's energies for each area differ from VASP's by 1.1% on average, in 82 of our bare films.", "On average over the 319 of our bare ZrO2 films that had both, one-shot HSE06 differs from self-consistent HSE06 by 0.2% in the energy for each area, +0.05 eV (+0.6%) in the ionisation energy and +0.12 eV (+2.4%) in the gap."], "doubts": ["Some of these results are doubtful; see the notes after them."], "thickness_at_the_crystal's_density_nm": 1.51, "r²SCAN+rVV10_phase": "Of the 40 bonds that its middle has as cut, it has broken 0, and it has made 0 new. As vectors they lie 0.02 Å from the crystal's. The coordination there is 6.9. So it keeps its phase.", "energies": {"about": "The film's energy over that of its crystal and the gases, for the area of its two faces, so it's their mean. The cell takes up 4 HF and gives off 2 H2O, as free molecules at 0 K.", "surface_energy_J_per_m2": {"r²SCAN+rVV10": 0.525, "r²SCAN": 0.323, "PBEsol": 0.34, "LDA": 0.422, "one-shot HSE06": 0.308, "HSE06": 0.303, "spread_as_percent_of_the_main_value": 42}, "the_compound's_usual_phase": "monoclinic (P2₁/c)", "the_film's_energy_over_that_phase's_crystal_and_the_gases_meV_per_cation": {"r²SCAN+rVV10": 167.2, "r²SCAN": 129.7, "PBEsol": 135.8, "LDA": 143.8, "one-shot HSE06": 140.1, "HSE06": 139.4}, "its_own_crystal's_part_of_that_meV_per_cation": {"r²SCAN+rVV10": 21.0, "r²SCAN": 39.8, "PBEsol": 41.0, "LDA": 26.4, "one-shot HSE06": 54.5, "HSE06": 55.1}, "coverage": "3.74 × (O replaced by 2 F) per nm²", "energy_of_the_change_from_the_bare_film_eV": {"for": "each (O replaced by 2 F)", "r²SCAN+rVV10": -2.661, "r²SCAN": -2.597, "PBEsol": -2.314, "LDA": -2.552, "one-shot HSE06": -2.418, "HSE06": -2.42, "methods_agree_on_the_sign": "yes"}}, "r²SCAN+rVV10_stress": {"about": "The film's stress beyond its crystal's, as the mean of its two faces. It's positive where a face would shrink, and x is along the cell's first axis.", "surface_stress_N_per_m": {"xx": -1.35, "yy": 0.56, "xy": -0.01}}, "levels_eV": {"the_top's_vacuum_over_the_bottom's": {"r²SCAN+rVV10": 0.0, "r²SCAN": 0.0, "PBEsol": 0.0, "LDA": 0.0, "HSE06": 0.0}, "about_the_edges": "Against the vacuum beside each face. The film's own edges are its last filled and first empty levels, wherever in the film they lie. The crystal's edges are those of the bulk, placed by the mean potential at the middle layers' cations, so they leave out surface states and confinement.", "the_film's_own_edges": {"r²SCAN+rVV10": {"top": {"ionisation_energy": 8.98, "electron_affinity": 4.58}, "bottom": {"ionisation_energy": 8.98, "electron_affinity": 4.57}, "gap": 4.4}, "one-shot HSE06": {"top": {"ionisation_energy": 9.74, "electron_affinity": 4.11}, "bottom": {"ionisation_energy": 9.74, "electron_affinity": 4.11}, "gap": 5.63}, "HSE06": {"top": {"ionisation_energy": 9.81, "electron_affinity": 4.28}, "bottom": {"ionisation_energy": 9.8, "electron_affinity": 4.28}, "gap": 5.52}}, "the_crystal's_edges": {"r²SCAN+rVV10": {"top": {"ionisation_energy": 9.0, "electron_affinity": 4.65}, "bottom": {"ionisation_energy": 9.0, "electron_affinity": 4.64}, "gap": 4.35}, "one-shot HSE06": {"top": {"ionisation_energy": 9.75, "electron_affinity": 4.18}, "bottom": {"ionisation_energy": 9.75, "electron_affinity": 4.18}, "gap": 5.57}, "HSE06": {"top": {"ionisation_energy": 9.85, "electron_affinity": 4.37}, "bottom": {"ionisation_energy": 9.85, "electron_affinity": 4.37}, "gap": 5.48}}, "change_in_the_crystal's_ionisation_energy_from_the_bare_film_as_the_faces'_mean": {"r²SCAN+rVV10": 1.23, "one-shot HSE06": 1.23, "HSE06": 1.32, "methods_agree_on_the_sign": "yes"}}, "r²SCAN+rVV10_structure": {"about": "Coordinations are Hoppe's effective ones, with their weighted bond lengths. An anion's charge is Bader's, with its hydrogens'. A face's anions are those down to 1.2 Å under its outer layer of cations.", "space_group_within_0.05_A": "P2_1", "its_cut_leaves_two_like_faces": true, "the_crystal": {"coordination": 6.8, "bond_A": 2.151, "bader_charge_e": 2.68, "anions": ["8 O on 3 cations at 2.12 Å, -1.33 e", "8 O on 4 cations at 2.19 Å, -1.35 e"]}, "layers_of_cations_from_the_top": {"coordination": [5.8, 6.8, 6.9, 6.9, 6.8, 5.8], "bond_A": [2.086, 2.148, 2.152, 2.152, 2.148, 2.086], "bader_charge_e": [2.68, 2.67, 2.68, 2.68, 2.67, 2.68]}, "spacings_between_them_A": [2.341, 2.712, 2.324, 2.712, 2.341], "their_changes_from_the_crystal's_percent": [0.7, 0.1, 0.0, 0.1, 0.7], "each_face's_anions_and_any_foreign_ones_inside": {"top": ["1 F on 1 cation at 1.92 Å, -0.69 e", "1 F on 2 cations at 2.12 Å, -0.75 e", "1 O on 2 cations at 1.97 Å, -1.20 e", "2 O on 4 cations at 2.21 Å, -1.36 e"], "bottom": ["1 F on 1 cation at 1.92 Å, -0.69 e", "1 F on 2 cations at 2.12 Å, -0.75 e", "1 O on 2 cations at 1.97 Å, -1.20 e", "2 O on 4 cations at 2.21 Å, -1.36 e"]}, "cell_A": [[5.085, 0.0, 0.0], [0.0, 5.263, 0.0], [0.0, 0.0, 29.6]], "fractional_positions": {"F": "0.6127 0.8558 0.7636; 0.5840 0.3698 0.7438; 0.9127 0.8700 0.2563; 0.8852 0.3561 0.2364", "O": "0.0772 0.1914 0.7424; 0.9968 0.7406 0.6823; 0.5006 0.7629 0.6759; 0.5006 0.2425 0.6647; 0.0025 0.2624 0.6584; 0.8748 0.8700 0.5990; 0.3671 0.6197 0.5986; 0.3725 0.1218 0.5721; 0.8638 0.3740 0.5703; 0.4998 0.7349 0.5080; 0.0009 0.7575 0.5075; 0.4956 0.2575 0.4925; 0.9967 0.2348 0.4920; 0.6328 0.8740 0.4297; 0.1242 0.6217 0.4279; 0.1297 0.1195 0.4014; 0.6219 0.3699 0.4010; 0.4946 0.7622 0.3415; 0.9964 0.7423 0.3353; 0.9963 0.2628 0.3241; 0.5001 0.2405 0.3177; 0.4196 0.6910 0.2575", "Zr": "0.7580 0.0392 0.7135; 0.2474 0.4516 0.7063; 0.2487 0.9630 0.6311; 0.7442 0.5383 0.6306; 0.7462 0.0323 0.5393; 0.2438 0.4622 0.5392; 0.2527 0.9622 0.4607; 0.7504 0.5324 0.4607; 0.7527 0.0382 0.3693; 0.2482 0.4629 0.3689; 0.2497 0.9514 0.2936; 0.7390 0.5391 0.2864"}}, "notes_on_the_results": {"doubts": ["The bare film that its change counts from is only metastable, 0.33 J/m² over one that has left the phase, in r²SCAN+rVV10."]}, "run_times": ["a crystal's r²SCAN+rVV10 relaxation in VASP, with steps from PET-MAD, 2 runs (12 to 24 atoms): 274 to 554 s each on 16 vCPUs (AMD EPYC).", "a search of the faces with the learned potential PET-MAD, 5 runs (36 to 38 atoms): 125 to 404 s each on 16 vCPUs (AMD EPYC, Intel Xeon).", "a film's r²SCAN+rVV10 relaxation in VASP, with steps from PET-MAD, 7 runs (36 to 38 atoms): 351 to 1,524 s each on 16 vCPUs (AMD EPYC, Intel Xeon).", "relaxations with the learned potential PET-MAD, 7 runs (36 to 38 atoms): 23 to 71 s each on 8 vCPUs (AMD EPYC, Intel Xeon).", "a film's single points in VASP, in r²SCAN+rVV10, r²SCAN, PBEsol and the LDA, with Bader's charges by critic2, 2 runs (36 to 38 atoms): 690 to 702 s each on 16 vCPUs (AMD EPYC, Intel Xeon).", "a film's one-shot HSE06 single point in VASP, after one in r²SCAN+rVV10, 2 runs (36 to 38 atoms): 424 to 485 s each on 16 vCPUs (AMD EPYC).", "a film's HSE06 single point in VASP, after one in r²SCAN+rVV10, 2 runs (36 to 38 atoms): 2,006 to 2,445 s each on 32 vCPUs (AMD EPYC, Intel Xeon).", "a crystal's single points in VASP, in r²SCAN+rVV10, r²SCAN, PBEsol and the LDA, with Bader's charges by critic2 (24 atoms): 333 s on 8 vCPUs (AMD EPYC).", "a crystal's one-shot HSE06 single point in VASP, after one in r²SCAN+rVV10, 2 runs (24 atoms): 216 to 330 s each on 16 vCPUs (AMD EPYC).", "a crystal's HSE06 single point in VASP, after one in r²SCAN+rVV10, 3 runs (12 to 24 atoms): 1,148 to 4,087 s each on 32 vCPUs (AMD EPYC).", "a crystal's single points in VASP, in r²SCAN+rVV10, r²SCAN, PBEsol and the LDA, with Bader's charges by critic2, 2 runs (12 to 24 atoms): 179 to 523 s each on 16 vCPUs (AMD EPYC).", "a crystal's one-shot HSE06 single point in VASP, after one in r²SCAN+rVV10 (12 atoms): 197 s on 8 vCPUs (AMD EPYC).", "a molecule's r²SCAN+rVV10 relaxation in VASP, and its single points in the other functionals, 2 runs (2 to 3 atoms): 457 to 496 s each on 16 vCPUs (AMD EPYC)."]}